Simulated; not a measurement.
{"formula": "Cs2MnNp2Se6", "space_group": "C2/m", "property": "magnetic ground state among collinear orders", "method": {"name": "r²SCAN+rVV10", "program": "dft", "known_error": "On compounds of Ce, Yb and the actinides in our tests, it told rightly whether a magnet has a net moment or is an antiferromagnet in 29 of 41, and gave moments to 30 of 43 that have no magnetic order."}, "notes": ["The moments are spins alone, and a site's is that within a sphere whose radius is about 0.4 of its atom's shortest bond.", "A label such as Se2 counts that element's sites, in the structure's order.", "The values with spin–orbit coupling rest on a further run, with no atom moved and the spins started along c. All the others leave it out. A small change in an actinide's spin doesn't show that the coupling matters little.", "A partly filled 5f shell has several states in r²SCAN, and a calculation can end in one that is up to 0.1 eV per atom above the lowest, with another gap and another ranking of the magnetic orders.", "The moments on neptunium are the spins alone, without the orbital moment, which opposes the spin and is usually as large or larger. The real moments on neptunium, and their order, may be quite different, or they may vanish.", "The fillings of the 5f orbitals in these states weren't compared, so some of the difference between them may not be a coupling of the spins.", "r²SCAN puts the filled 5f levels of neptunium too high and the empty ones too low, so the real gap may be much wider than r²SCAN's."], "caution": "Some of these results are doubtful; see the notes after them.", "values": {"magnetic_order": "antiferromagnetic", "kind_of_order_is_decided_in_this_method": true, "net_moment_μB_per_formula_unit": 0.0, "site_moments_μB": {"Mn": [4.46, -4.46], "Np": [3.04, -3.04], "Se2": [0.08, -0.08, 0.01, -0.01]}, "with_spin_orbit": {"sizes_of_spin_moments_μB": {"Mn": 4.46, "Np": 2.87}}, "without_it_on_the_same_k_points": {"sizes_of_spin_moments_μB": {"Mn": 4.46, "Np": 3.04}}, "list_of_orders": [{"order": "the ground state's order (spins opposed in all of the Mn–Np pairs at 4.05 Å, 2/3 of the Np–Np pairs at 4.07 Å, half of the Mn–Np pairs at 4.08 Å and half of the Np–Np pairs at 8.81 Å)", "energy_meV_per_magnetic_atom": -70}, {"order": "spins opposed in none of the Mn–Np pairs at 4.05 Å, 2/3 of the Np–Np pairs at 4.07 Å, half of the Mn–Np pairs at 4.08 Å and half of the Np–Np pairs at 8.81 Å", "energy_meV_per_magnetic_atom": -68}, {"order": "spins opposed in half of the Mn–Np pairs at 4.05 Å, all of the Np–Np pairs at 4.07 Å, half of the Mn–Np pairs at 4.08 Å and all of the Np–Np pairs at 8.81 Å", "energy_meV_per_magnetic_atom": -27}, {"order": "parallel spins", "energy_meV_per_magnetic_atom": 0}, {"order": "Mn opposed to Np (spins opposed in all of the Mn–Np pairs at 4.05 Å, none of the Np–Np pairs at 4.07 Å, all of the Mn–Np pairs at 4.08 Å and none of the Np–Np pairs at 8.81 Å)", "energy_meV_per_magnetic_atom": 51}]}, "structure": {"cell": {"a": 7.095, "b": 12.212, "c": 8.802, "beta": 105.43}, "sites": [["Cs", "4g", 0, 0.1662, 0], ["Mn", "2c", 0, 0, 0.5], ["Np", "4h", 0, 0.333, 0.5], ["Se", "4i", 0.2684, 0, 0.3197], ["Se", "8j", 0.2253, 0.1635, 0.6813]], "relaxed_in": "r²SCAN+rVV10", "starting_structure": "a calculated one from the Alexandria database"}, "ground_state": {"method": "r²SCAN+rVV10", "program": "dft", "energy_above_hull_meV_per_atom": 47}, "notes_on_the_results": {"notes": ["By their coarse meshes of k-points, the list's energies can be several meV off.", "Spins are opposed in all of the Mn–Np pairs at 4.07 Å and in 2/3 of the Np–Np pairs at 4.08 Å. The spins form alternating (110) layers, 2.0 Å apart.", "This is the lowest state found from 11 collinear starts. The list's distances and energies, per Mn or Np atom, are from rougher runs with fewer k-points, on the structure relaxed from parallel spins. With the two compared states relaxed and with the full k-points, this state lies 71 meV per Mn or Np atom below parallel spins. The list leaves out further states, from +0.3 up. In the list, the states at 0 and +51 are metals."]}}